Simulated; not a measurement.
{"material": "amorphous SiO₂/largely crystalline HfO₂ with an oxide layer of 50% In and 50% Na", "family": "dipole layers between amorphous silica and largely crystalline hafnia", "design": {"dopant": "Na", "codopant": "In", "share": 50}, "added_cations_1e14_per_cm2": {"In": 3.63, "Na": 3.63}, "method": "Learned potentials made this structure. NEP89 quenched the two films, and PET-MAD relaxed them, and then, with every mass set to 25 u, melted the middle of the stack at 5000 K, held it at 3200 K for 4.5 ps, cooled it to 1400 K in 9 ps and then to 100 K, and relaxed it. r²SCAN at 500 eV (PAW, Γ point, dipole correction) then relaxed it for up to 12 steps, towards 0.12 eV/Å. Atoms tagged 0 stayed where the potentials put them, and those tagged 2 moved as one body. The undoped stacks' and crystalline oxides' values were calculated beforehand in the DFT code, with the same PAW files. A threshold shift is the vacuum step of a blank, which is the same stack with a layer of HfO₂, less this stack's.", "check_against_measurements": "This method missed its check: for six elements, differences between mean shifts were 0.32 V off, where 0.25 was allowed and predicting no change gives 0.44. That supports a large change's direction, and not its size. The other quantities are unchecked. No measured shift was compared for In. No measured shift was compared for Na.", "limits": "There is no silicon channel, gate metal or fixed charge, and the layer was put at the interface by hand. The potentials have no explicit long-range electrostatics. PET-MAD's energies favour large dipoles more than r²SCAN's do, so it probably exaggerates differences between layers. The slab's free faces can set its gap. The melt's height is fixed by an assumed volume for each oxide, which the added thickness mostly repeats.", "note": "This is one small glass. Its step scatters from glass to glass by 0.6 to 1.2 V, depending on the layer, so only the mean of many is a prediction. A state's shares are as the DFT code divides it among the atoms, and another division would give other shares.", "zero_of_the_shifts": "The blank only adds HfO₂ to HfO₂, which should shift nothing, yet its vacuum step lies 0.26 ± 0.05 V from that of the stack with no layer, for an unknown cause. So the zero of these shifts is unsure by about that much, and those from the blank were mostly more negative than the measured ones.", "threshold_shift_of_all_cells_V": {"mean": -0.918, "standard_error": 0.085, "cells": 128, "mean_from_the_stack_with_no_layer": -0.653}, "r2SCAN": {"vacuum_step_hafnia_less_silica_eV": -1.693, "slab_gap_eV": 3.1, "highest_filled_state_shares": {"O": 0.93, "Si": 0.02, "Hf": 0.04, "Na": 0.0, "In": 0.01}, "lowest_empty_state_shares": {"O": 0.49, "Si": 0.0, "Hf": 0.23, "Na": 0.01, "In": 0.27}, "threshold_shift_V": 0.016, "largest_force_left_eV_per_angstrom": 0.092, "dopants": {"In": {"effective_coordination_number": 4.75, "oxygen_bond_angstrom": 2.158, "share_of_its_oxygens_on_Si": 0.48, "share_of_its_oxygens_on_Hf": 0.62}, "Na": {"effective_coordination_number": 4.6, "oxygen_bond_angstrom": 2.492, "share_of_its_oxygens_on_Si": 0.71, "share_of_its_oxygens_on_Hf": 0.47}}, "Si_O_Si_bridges": 42, "oxygens_on_one_Si": 13, "O_O_bonds": 0}, "structure_from_the_learned_potentials": {"cell_angstrom": [10.5, 10.5, 28.0], "elements": "O O O O Si O O Si Si Si O O Si O O O O Si Si O O O O O Si Si O Si O O O O O Si Si Si O Si Si Si Si O O O O O O Si O O O O O O O O O O Si Si Si O O Si O O Si O O O Si O O O Hf O O Hf O O O Hf O O Hf O Hf Hf O O O O Hf Hf Hf O O O Hf Hf O O O O O O O Hf Hf Hf Hf O O Hf Hf O O O O Hf O O Hf Hf O Hf O Hf O O O Hf O O O O O O Hf O O O O O O O O O O Na O In O Na In In Na Na O In", "tags": "0100101111100111011011101001101010000000011100100110101000010000011011102121121212222122211211122112222222111111122211111211211212121212222212111111111111111111", "positions_angstrom": [[6.782, 2.084, 7.257], [0.286, 9.354, 11.838], [2.41, 1.189, 8.055], [6.141, 0.869, 5.018], [4.85, 5.399, 13.926], [6.708, 7.78, 6.286], [8.562, 8.755, 10.413], [3.218, 1.136, 11.687], [2.785, 2.94, 14.187], [8.47, 7.336, 9.668], [3.033, 10.392, 12.677], [4.824, 8.987, 5.139], [7.979, 6.825, 6.704], [4.633, 2.099, 11.748], [4.789, 5.945, 9.816], [2.277, 2.403, 12.692], [10.348, 5.186, 7.939], [2.524, 0.414, 9.458], [0.014, 5.114, 9.569], [9.706, 1.882, 7.66], [1.837, 1.4, 10.61], [8.507, 0.105, 12.298], [1.456, 5.161, 10.33], [5.014, 4.557, 7.455], [8.779, 0.009, 13.879], [10.426, 5.354, 6.324], [1.465, 5.712, 5.872], [0.208, 4.398, 14.71], [2.042, 9.366, 9.154], [2.702, 5.34, 8.15], [0.209, 5.544, 15.899], [10.083, 3.88, 5.768], [3.359, 1.618, 14.885], [9.359, 0.531, 8.494], [7.016, 2.098, 5.645], [4.957, 0.007, 5.746], [5.346, 5.989, 5.196], [6.513, 0.741, 8.114], [1.21, 9.049, 7.778], [5.143, 7.518, 5.806], [9.977, 2.309, 6.114], [9.794, 3.846, 10.282], [7.262, 6.446, 10.403], [3.804, 4.134, 13.79], [9.336, 6.486, 5.829], [7.905, 10.429, 8.133], [3.876, 0.3, 10.288], [2.366, 6.455, 7.023], [0.948, 1.643, 5.779], [5.5, 5.785, 12.416], [6.104, 1.469, 9.537], [7.331, 5.355, 6.893], [1.505, 3.459, 15.022], [8.602, 1.874, 5.305], [4.096, 3.428, 9.525], [1.222, 7.476, 7.568], [6.362, 3.542, 5.244], [3.753, 7.246, 6.669], [2.174, 0.802, 6.459], [5.969, 5.531, 10.883], [5.979, 4.816, 6.174], [10.334, 9.829, 8.053], [5.356, 10.391, 7.343], [4.13, 4.898, 8.771], [1.809, 9.721, 6.43], [6.3, 3.924, 10.735], [5.303, 2.649, 10.346], [3.577, 0.885, 5.638], [9.59, 0.652, 10.08], [6.001, 4.729, 14.834], [9.446, 9.925, 11.167], [8.545, 7.534, 8.024], [7.702, 5.616, 21.156], [9.695, 6.762, 19.281], [2.45, 6.735, 21.452], [2.196, 6.863, 19.317], [1.948, 4.219, 18.78], [9.452, 1.483, 21.454], [6.498, 9.241, 18.647], [7.7, 8.142, 20.964], [8.594, 6.181, 14.519], [4.2, 4.151, 22.552], [4.192, 2.895, 20.969], [5.951, 8.108, 22.915], [2.45, 1.486, 21.454], [2.347, 9.595, 18.645], [5.953, 6.734, 21.447], [4.2, 9.4, 22.55], [2.453, 5.301, 22.982], [0.27, 4.719, 13.134], [4.403, 0.35, 17.847], [0.698, 8.141, 20.966], [7.908, 0.181, 18.844], [2.718, 0.847, 16.711], [4.364, 2.315, 18.791], [5.954, 5.299, 22.976], [0.699, 2.892, 20.971], [9.365, 3.52, 15.065], [9.289, 1.696, 16.035], [5.952, 1.484, 21.452], [9.452, 2.856, 22.924], [2.448, 8.108, 22.922], [5.951, 0.048, 22.979], [2.452, 0.05, 22.98], [4.2, 0.369, 21.16], [7.7, 2.892, 20.968], [7.586, 5.463, 17.897], [9.695, 7.518, 15.415], [7.6, 3.634, 18.783], [0.716, 2.654, 18.849], [4.365, 9.012, 18.772], [2.577, 9.619, 15.632], [7.758, 2.886, 16.986], [0.701, 9.397, 22.551], [7.702, 9.396, 22.549], [9.452, 0.046, 22.981], [2.666, 5.83, 16.904], [4.209, 7.901, 17.217], [5.755, 6.878, 19.322], [0.709, 8.567, 18.943], [9.351, 9.348, 19.134], [7.702, 0.367, 21.162], [2.704, 7.513, 15.764], [7.765, 7.409, 18.676], [9.45, 8.105, 22.918], [0.813, 5.648, 17.995], [5.475, 4.065, 18.71], [7.703, 4.15, 22.549], [6.312, 1.637, 19.304], [9.45, 5.299, 22.978], [1.046, 7.849, 14.445], [0.702, 4.148, 22.555], [2.472, 1.652, 19.391], [5.95, 2.859, 22.92], [3.521, 2.672, 17.134], [0.702, 0.365, 21.161], [0.703, 5.614, 21.162], [2.45, 2.859, 22.926], [9.453, 6.733, 21.449], [4.192, 8.144, 20.966], [9.286, 1.735, 19.349], [4.2, 5.618, 21.161], [10.268, 0.569, 14.417], [0.69, 7.695, 17.127], [8.38, 0.258, 16.996], [9.879, 4.12, 18.371], [8.292, 7.795, 16.858], [0.685, 1.524, 17.07], [4.033, 6.689, 14.48], [5.789, 2.235, 14.087], [9.812, 6.531, 10.108], [4.127, 5.725, 18.394], [8.702, 8.992, 14.404], [1.494, 7.534, 10.936], [0.946, 3.472, 11.505], [1.401, 9.799, 13.705], [6.851, 9.358, 15.969], [8.883, 5.641, 12.321], [7.812, 1.072, 14.616], [7.759, 4.854, 15.855]]}, "structure_after_r2SCAN": {"cell_angstrom": [10.5, 10.5, 28.0], "elements": "O O O O Si O O Si Si Si O O Si O O O O Si Si O O O O O Si Si O Si O O O O O Si Si Si O Si Si Si Si O O O O O O Si O O O O O O O O O O Si Si Si O O Si O O Si O O O Si O O O Hf O O Hf O O O Hf O O Hf O Hf Hf O O O O Hf Hf Hf O O O Hf Hf O O O O O O O Hf Hf Hf Hf O O Hf Hf O O O O Hf O O Hf Hf O Hf O Hf O O O Hf O O O O O O Hf O O O O O O O O O O Na O In O Na In In Na Na O In", "tags": "0100101111100111011011101001101010000000011100100110101000010000011011102121121212222122211211122112222222111111122211111211211212121212222212111111111111111111", "positions_angstrom": [[6.782, 2.084, 7.257], [0.305, 9.398, 11.83], [2.41, 1.189, 8.055], [6.141, 0.869, 5.018], [4.967, 5.464, 13.857], [6.708, 7.78, 6.286], [8.612, 8.763, 10.394], [3.348, 1.149, 11.636], [2.936, 2.977, 14.104], [8.521, 7.342, 9.659], [3.196, 10.417, 12.639], [4.824, 8.987, 5.139], [7.979, 6.825, 6.704], [4.733, 2.116, 11.713], [4.8, 5.951, 9.8], [2.408, 2.429, 12.636], [10.348, 5.186, 7.939], [2.555, 0.396, 9.442], [0.033, 5.109, 9.56], [9.706, 1.882, 7.66], [1.897, 1.392, 10.61], [8.499, 0.153, 12.22], [1.491, 5.105, 10.284], [5.014, 4.557, 7.455], [8.881, 0.144, 13.773], [10.426, 5.354, 6.324], [1.465, 5.712, 5.872], [0.387, 4.495, 14.536], [2.069, 9.377, 9.126], [2.702, 5.34, 8.15], [0.397, 5.651, 15.71], [10.083, 3.88, 5.768], [3.526, 1.666, 14.804], [9.359, 0.531, 8.494], [7.016, 2.098, 5.645], [4.957, 0.007, 5.746], [5.346, 5.989, 5.196], [6.513, 0.741, 8.114], [1.21, 9.049, 7.778], [5.143, 7.518, 5.806], [9.977, 2.309, 6.114], [9.802, 3.85, 10.301], [7.295, 6.463, 10.338], [3.964, 4.171, 13.732], [9.336, 6.486, 5.829], [7.905, 10.429, 8.133], [3.938, 0.324, 10.225], [2.366, 6.455, 7.023], [0.948, 1.643, 5.779], [5.644, 5.792, 12.369], [6.152, 1.479, 9.534], [7.331, 5.355, 6.893], [1.637, 3.518, 14.907], [8.602, 1.874, 5.305], [4.123, 3.431, 9.527], [1.222, 7.476, 7.568], [6.362, 3.542, 5.244], [3.753, 7.246, 6.669], [2.174, 0.802, 6.459], [6.019, 5.556, 10.813], [5.979, 4.816, 6.174], [10.334, 9.829, 8.053], [5.356, 10.391, 7.343], [4.13, 4.898, 8.771], [1.809, 9.721, 6.43], [6.374, 3.956, 10.655], [5.37, 2.679, 10.314], [3.577, 0.885, 5.638], [9.63, 0.682, 10.065], [6.099, 4.892, 14.854], [9.473, 9.944, 11.132], [8.545, 7.534, 8.024], [7.952, 5.764, 20.967], [9.962, 6.869, 19.085], [2.701, 6.883, 21.264], [2.478, 7.044, 19.13], [2.185, 4.376, 18.64], [9.703, 1.632, 21.265], [6.746, 9.344, 18.428], [7.95, 8.29, 20.775], [8.765, 6.268, 14.306], [4.451, 4.299, 22.364], [4.442, 3.043, 20.781], [6.201, 8.256, 22.727], [2.7, 1.634, 21.265], [2.568, 9.727, 18.368], [6.203, 6.882, 21.259], [4.45, 9.548, 22.362], [2.704, 5.449, 22.794], [0.486, 4.832, 12.965], [4.662, 0.44, 17.698], [0.948, 8.29, 20.778], [8.16, 0.281, 18.667], [2.896, 0.873, 16.643], [4.605, 2.393, 18.603], [6.204, 5.448, 22.788], [0.949, 3.04, 20.783], [9.514, 3.648, 14.856], [9.51, 1.838, 15.88], [6.202, 1.632, 21.264], [9.702, 3.004, 22.736], [2.698, 8.256, 22.733], [6.201, 0.196, 22.79], [2.702, 0.198, 22.792], [4.45, 0.517, 20.972], [7.95, 3.04, 20.78], [7.816, 5.56, 17.778], [9.866, 7.597, 15.196], [7.793, 3.714, 18.612], [0.957, 2.786, 18.666], [4.62, 9.066, 18.567], [2.637, 9.721, 15.497], [7.947, 2.996, 16.813], [0.951, 9.545, 22.362], [7.952, 9.544, 22.361], [9.702, 0.195, 22.792], [2.866, 5.942, 16.728], [4.438, 8.035, 16.972], [5.947, 7.024, 19.119], [0.955, 8.675, 18.741], [9.592, 9.441, 18.95], [7.952, 0.515, 20.974], [2.846, 7.631, 15.606], [8.005, 7.506, 18.492], [9.7, 8.253, 22.73], [1.02, 5.748, 17.792], [5.692, 4.163, 18.53], [7.953, 4.298, 22.36], [6.589, 1.765, 19.115], [9.7, 5.447, 22.79], [1.213, 7.898, 14.21], [0.952, 4.296, 22.367], [2.7, 1.756, 19.197], [6.2, 3.007, 22.732], [3.727, 2.758, 16.985], [0.952, 0.513, 20.972], [0.953, 5.762, 20.974], [2.7, 3.007, 22.737], [9.703, 6.881, 21.26], [4.443, 8.292, 20.778], [9.529, 1.866, 19.169], [4.45, 5.766, 20.973], [10.388, 0.746, 14.227], [0.91, 7.791, 16.92], [8.654, 0.367, 16.839], [10.14, 4.207, 18.077], [8.508, 7.852, 16.682], [0.899, 1.618, 16.926], [4.116, 6.767, 14.304], [5.869, 2.339, 14.363], [9.842, 6.515, 10.118], [4.327, 5.799, 18.215], [8.888, 9.137, 14.333], [1.153, 7.026, 11.8], [1.05, 3.38, 11.376], [1.499, 9.922, 13.576], [7.048, 9.46, 15.858], [8.814, 5.167, 12.182], [7.944, 1.207, 14.542], [7.945, 4.988, 15.709]]}, "run_times": ["melt and quench of 2 cells with the learned potential PET-MAD, 64 runs (160 atoms): 1,886 to 6,805 s each on 4 vCPUs (AMD EPYC, Intel Xeon).", "r²SCAN relaxation, 128 runs (160 atoms): 115 to 591 s each on 16 vCPUs (AMD EPYC, Intel Xeon).", "HSE06 single point, 4 runs (160 atoms): 429 to 851 s each on 16 vCPUs (AMD EPYC, Intel Xeon)."]}